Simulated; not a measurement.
{"formula": "Tl3CuNb2Se12", "space_group": "P2_1/c", "property": "relaxed structure and ground state", "method": {"name": "BEEF-vdW", "program": "VASP 6.6.1", "in_general": "The crystal is relaxed with density functional theory in VASP, a plane-wave PAW code, using BEEF-vdW, a nonlocal van der Waals functional that was trained on molecules, solids and surfaces, with spin. DFT starts from a learned potential's guess (PET-MAD or PET-OMat) where that lies near the starting structure, and from the starting structure too where the guess goes far. A few collinear magnetic orders are tried wherever a moment survives, and the relaxation keeps the starting symmetry unless such an order lowers it. All this is at 0 K, for perfectly ordered crystals, without zero-point energy, spin–orbit coupling or a Hubbard U. VASP gives the energies, forces and stresses, and our own optimiser moves the atoms and the cell, with the stress corrected for the finite cutoff.", "caveats": ["Spin–orbit coupling, which is left out, may narrow this gap. In our tests on 202 insulators with thallium, pooled over methods from PBE and r²SCAN to hybrids and G₀W₀, it took 0.15 eV off the gap in the median, and up to 1.0."]}, "values": {"volume_Å3_per_atom": 29.68, "density_g_per_cm3": 5.63, "formation_energy_eV_per_atom": -0.465, "band_gap_eV": 1.08, "least_direct_gap_eV": 1.08, "magnetic_order": "none"}, "structure": {"cell": {"a": 9.919, "b": 13.985, "c": 17.543, "beta": 118.59}, "sites": [["Tl", "4e", 0.1053, 0.094, 0.2346], ["Tl", "4e", 0.2374, 0.583, 1.0035], ["Tl", "4e", 0.3344, 0.1211, 0.8581], ["Cu", "4e", 0.1083, 0.1917, 0.4277], ["Nb", "4e", 0.2141, 0.7264, 0.2211], ["Nb", "4e", 0.4096, 0.2238, 0.5833], ["Se", "4e", 0.0066, 0.6419, 0.6332], ["Se", "4e", 0.008, 0.1142, 0.0131], ["Se", "4e", 0.0692, 0.7073, 0.8], ["Se", "4e", 0.0829, 0.5732, 0.1583], ["Se", "4e", 0.1351, 0.234, 0.5729], ["Se", "4e", 0.3299, 0.7225, 0.6228], ["Se", "4e", 0.3501, 0.666, 0.3914], ["Se", "4e", 0.3662, 0.6069, 0.8239], ["Se", "4e", 0.36, 0.1635, 0.4401], ["Se", "4e", 0.3994, 0.0914, 0.0655], ["Se", "4e", 0.3888, 0.0736, 0.6675], ["Se", "4e", 0.4891, 0.6801, 0.248]], "relaxed_in": "BEEF-vdW", "starting_structure": "a measured one from the Crystallography Open Database", "before_relaxation": {"space_group": "P2_1/c", "cell": {"a": 9.575, "b": 13.172, "c": 16.83, "beta": 117.73}, "sites": [["Tl", "4e", 0.1076, 0.0904, 0.2336], ["Tl", "4e", 0.2391, 0.5797, 0.9969], ["Tl", "4e", 0.3253, 0.1179, 0.85], ["Cu", "4e", 0.1068, 0.1846, 0.4272], ["Nb", "4e", 0.2169, 0.7251, 0.2229], ["Nb", "4e", 0.4102, 0.222, 0.5837], ["Se", "4e", 0.0029, 0.6411, 0.6298], ["Se", "4e", 0.0041, 0.1147, 0.0177], ["Se", "4e", 0.0619, 0.7072, 0.8011], ["Se", "4e", 0.0881, 0.562, 0.1612], ["Se", "4e", 0.1307, 0.2258, 0.575], ["Se", "4e", 0.3333, 0.7203, 0.6204], ["Se", "4e", 0.3531, 0.6585, 0.3968], ["Se", "4e", 0.3597, 0.6012, 0.8231], ["Se", "4e", 0.3629, 0.1553, 0.4382], ["Se", "4e", 0.3916, 0.0844, 0.0617], ["Se", "4e", 0.3942, 0.0644, 0.6711], ["Se", "4e", 0.4973, 0.6792, 0.247]]}}, "measured": ["Measured at 175 K: a = 9.575 Å, b = 13.172 Å, c = 16.830 Å and β = 117.73° (McGuire et al., Chemistry of Materials, 2005; COD 4000525). The relaxed volume is 13.7% larger. In the measured cell, the relaxed fractional coordinates put every atom within 0.16 Å of its measured place."], "notes_on_the_results": {"notes": ["Relaxed Tl₃CuNb₂Se₁₂: space group P2_1/c, 72 atoms in the primitive cell, 29.68 Å³ per atom, 5.63 g/cm³", "Neighbours: Tl1 has 6 Se at 3.18 to 3.65 Å and 1 Cu at 3.64 Å [1 more Se at 3.84 Å]. Tl2 has 10 Se at 3.28 to 4.03 Å [2 more Se at 4.42 to 4.50 Å]. Tl3 has 7 Se at 3.29 to 3.81 Å [2 more Se at 4.04 to 4.05 Å]. Cu has 4 Se (2 at 2.43, 1 at 2.50 and 1 at 2.59 Å) and 2 Nb at 2.96 and 3.05 Å [CuSe₄ tetrahedron, angles 91 to 118°]. Nb1 and Nb2 have 7 Se at 2.47 to 2.95 Å and 1 Cu at 2.96 to 3.05 Å [distorted NbSe₇ pentagonal bipyramid]. Se1 has 2 Se at 2.53 and 2.84 Å, 1 Cu at 2.59 Å, 1 Nb at 2.64 Å and 2 Tl at 3.47 and 3.65 Å. Se2 has 2 Se at 2.44 and 2.53 Å (94° apart) and 1 Tl at 3.54 Å. Se3 has 1 Nb at 2.60 Å, 3 Se (1 at 2.84, 1 at 3.03 and 1 at 3.11 Å) and 3 Tl (1 at 3.18, 1 at 3.58 and 1 at 3.81 Å). Se4 has 1 Cu at 2.43 Å, 1 Nb at 2.48 Å (Cu–Se–Nb 77°) and 3 Tl (1 at 3.23, 1 at 3.71 and 1 at 3.78 Å). Se5 has 1 Se at 2.44 Å, 1 Cu at 2.50 Å, 1 Nb at 2.64 Å and 2 Tl at 3.84 and 3.89 Å. Se6, Se10 and Se11 have 1 Se at 2.41 to 2.46 Å, 1 Nb at 2.59 to 2.63 Å (Se–Se–Nb 62 to 64°) and 2 Tl at 3.28 to 3.77 Å. Se7 has 2 Se at 2.46 and 3.03 Å and 2 Nb at 2.69 and 2.76 Å. Se8 has 2 Se at 2.41 and 3.11 Å, 2 Nb at 2.61 and 2.89 Å and 2 Tl at 3.63 and 3.94 Å. Se9 has 1 Cu at 2.43 Å, 1 Nb at 2.47 Å (Cu–Se–Nb 74°) and 3 Tl (1 at 3.29, 1 at 3.41 and 1 at 3.80 Å). Se12 has 1 Se at 2.42 Å and 2 Nb at 2.62 and 2.95 Å. The shortest Nb–Nb distance is 3.73 Å.", "DFT ends in this structure both from the starting structure and from a learned potential's guess.", "Formation energy: −0.465 eV per atom, from hcp Tl (space group P6_3/mmc), fcc Cu (space group Fm-3m), bcc Nb (space group Im-3m) and trigonal Se (space group P3_121).", "Magnetism: no moments survive from a start with parallel spins.", "Band gap (BEEF-vdW): 1.08 eV, direct, at Γ. Spin–orbit coupling, which is left out, may narrow this gap. In our tests on 202 insulators with thallium, pooled over methods from PBE and r²SCAN to hybrids and G₀W₀, it took 0.15 eV off the gap in the median, and up to 1.0."]}, "run_times": {"this_calculation": ["The learned potential PET-MAD, first guess at the structure, which DFT may not use (72 atoms): 20 s on 4 vCPUs (Intel Xeon).", "VASP, BEEF-vdW single point, 2 runs (72 atoms, 4 k-points, spin-polarised, light settings): 17 to 23 min each on 32 vCPUs.", "The learned potential PET-OMat, finite-difference Hessian to precondition DFT's relaxation, 6 runs (72 atoms): 17 to 30 s each on 4 vCPUs, summing to 2.4 min.", "VASP, BEEF-vdW relaxation, 6 runs (72 atoms): from 65 min (2 k-points, 4 steps) to 2.9 h (4 k-points, 10 steps) on 32 vCPUs, summing to 11 h.", "VASP, BEEF-vdW single point with band energies (72 atoms, 6 k-points, bands at 32 k-points): 2.1 h on 32 vCPUs (AMD EPYC).", "Together these used 454 vCPU-hours."]}}